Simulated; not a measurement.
{"formula": "Ti3Ni2Al3", "space_group": "P-62m", "property": "electric field gradients and quadrupole couplings", "method": {"name": "r²SCAN", "program": "our DFT code", "known_error": "In our tests on 74 crystals, 83 quadrupole couplings of various elements lay typically 10% from the measured ones, and within 25% four times in five, though small ones can be far off."}, "notes": ["The gradients are for atoms at rest. Vzz is the tensor's principal value of largest size. A coupling is the size of eQVzz/h, for the isotope's tabulated quadrupole moment Q (Stone, IAEA, INDC(NDS)-0833, 2021).", "The gradient at Ni is less sure than the known error says. In our repeats of gradients over 0.3 × 10²¹ V/m² that passed our other checks, our DFT code's and VASP's sizes differed by over a quarter at 17 of 48 sites of Ni and 12 of 44 of Ir, against 4% of all others."], "caution": "Some of these results are doubtful; see the notes after them.", "values": {"sites": {"Ti": {"Vzz_1e21_V_per_m2": 2.77, "asymmetry": 0.26, "isotope": "49Ti", "quadrupole_coupling_size_MHz": 16.5, "highest_NQR_line_MHz": 3.52}, "Ni": {"Vzz_1e21_V_per_m2": 2.37, "asymmetry": 0.0, "isotope": "61Ni", "quadrupole_coupling_size_MHz": 9.27, "highest_NQR_line_MHz": 4.63}, "Al": {"Vzz_1e21_V_per_m2": -1.75, "asymmetry": 0.86, "Vzz_axis": "at right angles to c", "isotope": "27Al", "quadrupole_coupling_size_MHz": 6.21, "highest_NQR_line_MHz": 1.68}}}, "structure": {"cell": {"a": 6.713, "c": 3.016}, "sites": [["Ti", "3f", 0.4151, 0, 0], ["Ni", "2d", "1/3", "2/3", 0.5], ["Al", "3g", 0.7645, 0, 0.5]], "relaxed_in": "r²SCAN", "starting_structure": "a calculated one from the Alexandria database"}, "ground_state": {"method": "r²SCAN", "program": "our DFT code", "energy_above_hull_meV_per_atom": 59, "magnetic_order": "none"}, "notes_on_the_results": {"notes": ["By Löwdin's projections, Al's p orbital along the axis of Vzz holds 0.97 electrons, and the two across it 0.80 each on average. These counts move charge from anions to cations, so they compare only between sites with like neighbours, and to about 0.03 electron. In our tests an imbalance of under 0.2 electron followed the gradient poorly.", "At Ti and Ni, a coarser mesh of k-points may change the gradient by up to a quarter, or by 0.04 × 10²¹ V/m² where it is small.", "Where the asymmetry is near 1, Vzz's sign and axis say little."]}, "run_times": {"this_property": ["Our DFT code, r²SCAN single point with electric field gradients (8 atoms, 3,888 k-points): 19 s on 16 vCPUs (AMD EPYC).", "Our DFT code, r²SCAN single point with electric field gradients (8 atoms, 2,100 k-points): 33 s on 4 vCPUs (AMD EPYC).", "Our DFT code, r²SCAN single point (8 atoms, 1,024 k-points): 36 s on 4 vCPUs (AMD EPYC).", "Together these used 9.7 vCPU-minutes."]}}